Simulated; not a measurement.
{"formula": "RbClO4", "space_group": "F-43m", "property": "electronic permittivity and Born charges", "method": {"name": "HSE06 perturbation theory, with the ions held, on the structure from r²SCAN", "program": "dft", "known_error": "In our tests of HSE06 on 19 crystals without moments, the electronic permittivity was typically 2% from the measured one, and at worst 35% too low."}, "notes": ["The indices and the reflectance, at normal incidence, hold well below the gap and above the vibrations, and the polarisability is by Clausius and Mossotti's relation.", "Tensors have x along a and y in the plane of a and b, and a Born tensor is that of the atom at its site's listed position, with a row for each direction of the field.", "The remaining notes are on the crystal's structure and ground state.", "A real form can lie above another if it is made at high pressure or temperature. DFT can also misrank two forms, as r²SCAN puts rutile above anatase, and hcp Co above bcc.", "The gap in r²SCAN is typically 20 to 30% too narrow, by our tests."], "caution": "Some of these results are doubtful; see the notes after them.", "structure": {"cell": {"a": 7.614}, "sites": [["Rb", "4a", 0, 0, 0], ["Cl", "4b", 0.5, 0.5, 0.5], ["O", "16e", 0.39, 0.39, 0.39]], "relaxed_in": "r²SCAN", "starting_structure": "a calculated one from the Materials Project"}, "values": {"electronic_permittivity": 2.04, "refractive_index": 1.43, "principal_refractive_indices": [1.427, 1.427, 1.427], "birefringence": 0.0, "reflectance_below_the_gap": 0.031, "electronic_polarisability_Å3_per_formula_unit": 6.77, "electronic_permittivity_tensor": [[2.04, 0, 0], [0, 2.04, 0], [0, 0, 2.04]], "born_charges_e": [{"site": "Rb", "mean": 1.23}, {"site": "Cl", "mean": 3.21}, {"site": "O", "mean": -1.11, "tensor": [[-1.11, -0.34, -0.34], [-0.34, -1.11, -0.34], [-0.34, -0.34, -1.11]]}]}, "measured": ["Measured on RbClO4 (Pnma): refractive index 1.4701 (at 589 nm)."], "ground_state": {"method": "r²SCAN", "program": "dft", "energy_above_hull_meV_per_atom": 53, "magnetic_order": "none"}, "notes_on_the_results": {"notes": ["The structure's stability wasn't tested in HSE06. In r²SCAN a vibration at Γ is imaginary, at 44i cm⁻¹.", "The remaining notes are on the crystal's structure and ground state.", "Another structure of this formula, a measured one (COD 5910290) in space group Pnma, lies 35 meV per atom below the crystal."]}, "run_times": {"this_property": ["HSE06 single point (6 atoms, 3×3×3 k-mesh): 16 s on 16 vCPUs (Intel Xeon).", "HSE06 DFPT permittivity and Born charges with their ground state (6 atoms, 3×3×3 k-mesh, further k-points of its own for the field's response): 23 s on 16 vCPUs (Intel Xeon).", "Together these used 10 vCPU-minutes."]}}